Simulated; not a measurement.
{"formula": "AsPO4", "space_group": "P2_1/m", "property": "large polarons", "method": {"name": "r²SCAN+rVV10, by Fröhlich's model and Feynman's solution of it, from the band masses, the Born charges and the vibrations at Γ, with the response to a field in r²SCAN", "program": "dft", "known_error": "In our tests on six simple semiconductors and halides, the electrons' coupling lay within 20% of the value that follows from measurements in five (listed by Devreese, arXiv:cond-mat/0004497) and was half of it in CuCl (whose measured phonon we took from memory), and holes, edges of d or f bands and compounds of Pb, Bi or Po weren't tested."}, "notes": ["The remaining notes are on the crystal's structure and ground state.", "The gap in r²SCAN+rVV10 is typically 20 to 30% too narrow, by our tests."], "caution": "Some of these results are doubtful; see the notes after them.", "values": {"electron_frohlich_coupling": null, "electron_polaron_binding_meV": null, "electron_polaron_mass_m_e": null, "hole_frohlich_coupling": null, "hole_polaron_binding_meV": null, "hole_polaron_mass_m_e": null, "mean_longitudinal_polar_phonon_meV": null}, "structure": {"cell": {"a": 4.553, "b": 6.55, "c": 5.065, "beta": 92.39}, "sites": [["As", "2e", 0.2092, 0.25, 0.2105], ["P", "2e", 0.717, 0.25, 0.6139], ["O", "2e", 0.3774, 0.25, 0.5465], ["O", "2e", 0.8421, 0.25, 0.3291], ["O", "4f", 0.1958, 0.5627, 0.2279]], "relaxed_in": "r²SCAN+rVV10", "starting_structure": "a calculated one from the Open Quantum Materials Database"}, "ground_state": {"method": "r²SCAN+rVV10", "program": "dft", "energy_above_hull_meV_per_atom": 23, "magnetic_order": "none"}, "notes_on_the_results": {"notes": ["A vibration at Γ is imaginary, at 73i cm⁻¹, so the crystal would distort. That vibration's kinetic energy is 49% As and 45% O. The model can't be solved with that vibration. ε∞, which doesn't depend on the vibrations, is 3.35.", "The remaining notes are on the crystal's structure and ground state.", "The crystal lies 23 meV per atom above another structure of this formula, a measured one (COD 9009805) in space group Pnma."]}, "run_times": {"this_property": ["r²SCAN+rVV10 finite-difference Γ-point phonons with their ground state (12 atoms, 60 k-points): 59 s on 16 vCPUs (Intel Xeon).", "r²SCAN DFPT permittivity and Born charges with their ground state (12 atoms, 60 k-points, further k-points of its own for the field's response): 21 s on 16 vCPUs (AMD EPYC).", "r²SCAN+rVV10 single point with band energies, 2 runs (12 atoms, 60 k-points): 9 s (bands at 105 k-points) and 10 s (bands at 196 k-points) on 16 vCPUs (Intel Xeon).", "r²SCAN+rVV10 single point with band energies, 3 runs (12 atoms, 60 k-points): from 9 s to 12 s (both of those: bands at 35 k-points) on 4 vCPUs (Intel Xeon), summing to 32 s.", "Together these used 29 vCPU-minutes."]}}